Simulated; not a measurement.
{"formula": "CsNb(PO4)2", "space_group": "C2/m", "property": "elastic stiffness", "method": {"name": "r²SCAN, from the stresses under small strains with the atoms relaxed, at 0 K", "program": "dft", "known_error": "In our tests of r²SCAN on semiconductors and insulators without moments, the bulk modulus was typically 6% from the measured one (167 crystals), and the shear modulus 4%, mostly too high (57)."}, "notes": ["The remaining notes are on the crystal's structure and ground state.", "In a wide-gap oxide of Ti, V, Nb, Ta, Mo or W, the gap in r²SCAN is typically 0 to 15% below the measured edge of absorption, by our tests."], "caution": "Some of these results are doubtful; see the notes after them.", "values": {"bulk_modulus_GPa": null, "shear_modulus_GPa": null, "young_modulus_GPa": null, "poisson_ratio": null, "elastically_stable": null, "elastic_constants_GPa": null, "density_g_per_cm3": 3.4}, "structure": {"cell": {"a": 8.737, "b": 5.26, "c": 8.863, "beta": 93.48}, "sites": [["Cs", "2a", 0, 0, 0], ["Nb", "2c", 0, 0, 0.5], ["P", "4i", 0.3569, 0, 0.6924], ["O", "4i", 0.2114, 0, 0.5811], ["O", "4i", 0.322, 0, 0.8535], ["O", "8j", 0.0482, 0.264, 0.3517]], "relaxed_in": "r²SCAN", "starting_structure": "a measured one from the Crystallography Open Database"}, "ground_state": {"method": "r²SCAN", "program": "dft", "energy_above_hull_meV_per_atom": 0, "magnetic_order": "none"}, "notes_on_the_results": {"notes": ["A strain of about 1% moves atoms by up to 0.17 Å, too far for the stresses to be taken as linear in it, so there are no reliable elastic constants. The crystal is very soft along that motion, or unstable. Atoms of the site O3, counting that element's sites in the structure's order, move furthest, one of them roughly along [12−1], under the strain ε₂ = −1%, ε₄ = +1.5% (x along a and y in the plane of a and b).", "A linear fit to the stresses all the same gives, in GPa, C₁₁ = 63.5, C₁₂ = 34.2, C₁₃ = 8.5, C₂₂ = 132, C₂₃ = 17.9, C₃₃ = 35.3, C₄₄ = 11.0, C₅₅ = 15.1, C₆₆ = 21.2, C₁₅ = −10.8, C₂₅ = 0.6, C₃₅ = −2.8, C₄₆ = −15.6 (atoms relaxed under strains of about 1%, x along a and y in the plane of a and b). By those the crystal would be mechanically unstable. These numbers may be far off, and don't count as results."]}, "run_times": {"this_property": ["r²SCAN relaxation in a fixed cell for the elastic constants, 8 runs (12 atoms, 96 k-points): from 10 s (5 steps) to 24 s (8 steps) on 16 vCPUs (AMD EPYC), summing to 2.2 min."]}}